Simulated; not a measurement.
{"material": "amorphous Ti₅₈Nb₂₃Bi₁₄Si₅ oxide", "nominal_atomic_percent": {"Bi": 4.6, "Nb": 7.55, "O": 67.16, "Si": 1.64, "Ti": 19.05}, "how_its_cells_were_made": "The learned potential PET-MAD-S 1.6 cooled 6 melts of about 100 atoms (starting temperature 3100 to 3300 K) at 68 to 72 K/ps, with its pressure corrected to DFT's, to 45% of their starting temperature, and then to 300 K in a few ps. VASP, in r²SCAN+rVV10 without spin, then relaxed each glass's atoms and volume at 0 K. Springs kept the hot anions from pairing. So fast a quench leaves more disorder than a real glass has, and the composition may really crystallise or unmix.", "cell": "Number 2 of 6. One cell's values scatter about the glass's.", "atoms_in_the_cell": {"Bi": 4, "Nb": 8, "O": 66, "Si": 1, "Ti": 19}, "structure": {"method": "A learned potential's quench, last relaxed in r²SCAN+rVV10 by our DFT code.", "cubic_cell_side_angstrom": 10.711, "positions_angstrom": {"Bi": [[7.4, 6.65, 5.32], [0.65, 4.64, 0.79], [7.61, 10.66, 7.34], [10.24, 5.28, 7.62]], "Nb": [[3.62, 6.04, 6.84], [3.42, 0.41, 4.3], [8.0, 2.82, 5.45], [10.01, 10.03, 9.65], [8.49, 4.61, 2.68], [4.79, 8.64, 8.58], [9.16, 7.73, 1.72], [6.67, 9.76, 3.09]], "O": [[3.05, 8.11, 7.93], [5.11, 2.69, 2.91], [7.65, 0.44, 3.73], [3.92, 7.66, 2.49], [5.44, 4.79, 9.43], [4.46, 5.12, 1.28], [9.57, 6.7, 5.98], [8.29, 9.2, 5.59], [8.67, 9.08, 3.07], [10.7, 0.54, 0.3], [2.87, 5.83, 8.6], [1.05, 9.2, 9.24], [5.27, 10.11, 9.98], [4.26, 4.38, 6.41], [2.36, 7.04, 0.33], [9.33, 1.1, 5.62], [7.88, 10.01, 9.48], [10.57, 4.64, 3.42], [0.95, 0.63, 7.37], [8.12, 3.47, 9.64], [1.68, 5.65, 6.03], [5.04, 10.36, 4.12], [1.24, 2.66, 1.78], [7.68, 4.55, 4.62], [2.66, 9.99, 5.79], [8.81, 2.76, 3.65], [2.21, 9.74, 1.01], [9.41, 1.14, 8.96], [2.64, 4.18, 10.34], [2.77, 4.46, 3.47], [0.22, 7.9, 1.98], [2.33, 9.41, 3.51], [3.85, 1.79, 5.54], [8.17, 5.84, 8.15], [6.04, 8.1, 4.02], [6.73, 3.73, 6.99], [6.12, 9.16, 7.43], [7.8, 1.29, 0.62], [5.86, 0.26, 1.81], [5.76, 1.38, 8.07], [1.19, 3.29, 7.52], [7.08, 8.83, 1.31], [5.19, 2.13, 0.04], [0.86, 2.53, 4.82], [10.54, 0.68, 3.03], [9.14, 5.87, 1.18], [5.18, 6.82, 7.4], [6.47, 1.8, 5.6], [3.65, 7.42, 5.19], [1.57, 6.98, 3.69], [3.59, 10.39, 8.35], [0.02, 9.26, 4.74], [9.38, 3.3, 6.72], [1.03, 8.3, 6.72], [7.02, 3.94, 1.83], [4.82, 7.38, 9.96], [5.23, 5.74, 3.96], [9.6, 3.33, 1.44], [9.45, 8.65, 0.05], [0.29, 6.41, 9.4], [2.52, 1.4, 10.24], [8.26, 6.53, 3.29], [0.21, 3.27, 9.91], [9.58, 9.39, 7.82], [3.66, 2.54, 8.24], [2.86, 1.02, 2.66]], "Si": [[4.63, 7.27, 3.86]], "Ti": [[4.49, 4.39, 2.9], [4.43, 1.16, 9.31], [2.19, 8.22, 1.95], [7.07, 4.54, 8.6], [5.0, 2.6, 6.74], [9.41, 10.5, 4.16], [9.22, 2.28, 10.39], [9.87, 8.49, 6.26], [1.72, 0.83, 1.09], [1.38, 5.27, 4.29], [1.81, 8.4, 4.94], [6.83, 10.28, 0.2], [1.99, 9.88, 7.55], [10.7, 2.51, 3.12], [1.76, 7.36, 9.37], [0.23, 2.12, 6.48], [6.19, 2.16, 1.48], [2.02, 2.96, 9.18], [4.12, 5.62, 10.27]]}}, "density": {"method": "The volume that VASP's r²SCAN+rVV10 gave after the learned potential's quench.", "known_error": "It was 4% from the measured density (root mean square) in 45 oxide glasses and dense films.", "g_per_cm3": 4.83}, "thermal_conductivity": {"method": "Calculated by the harmonic theory of Allen and Feldman, in r²SCAN+rVV10 without spin, by our plane-wave PAW DFT code. That relaxed the cell's atoms again at its volume, to 0.003 eV/Å, and found its force constants by perturbation theory, at 500 eV and Γ. They were interpolated to 4×4×4 wavevectors, with the long-ranged forces of the Born charges. A mode's diffusivity sums its couplings to the others by the heat flux, and we gave that sum's delta function a Gaussian's standard deviation of 1.2 meV, which is four spacings of the lower half of the modes. The modes have Bose–Einstein statistics, and the structure is frozen at every temperature. Anharmonicity, the long free paths of sound waves, any electrons' heat and a film's interfaces are left out.", "known_error": "It usually reads low, and it failed its check on films. For about 55 bulk oxide glasses at room temperature, it gave a median 0.8 of the measured value, and 0.65 to 1.1 for eight in ten. About a quarter of those were measured as diffusivities, which we multiplied by our own heat capacities. For 19 oxide and nitride films the median was 0.8 too, but that range was 0.5 to 1.6, and it predicted the changes between one laboratory's films no better than assuming none. In–Zn and In–Ga–Zn oxides read 0.45 to 0.75, and no oxide of Hf or Zr could be checked. Other temperatures are nearly unchecked, and the cold values can be much lower still, as Si₃N₄'s was at 100 K.", "at_300_k_w_per_m_k": 0.932, "along_x_y_and_z_at_300_k_w_per_m_k": [0.922, 0.967, 0.907], "by_temperature_w_per_m_k": {"100 K": 0.439, "150 K": 0.628, "200 K": 0.764, "250 K": 0.862, "300 K": 0.932, "400 K": 1.02, "500 K": 1.07, "600 K": 1.11}}, "dielectric_response": {"method": "Perturbation theory in r²SCAN+rVV10 by our DFT code, on a shifted 2×2×2 mesh, with the ions' part from the harmonic modes at Γ. One soft mode can dominate that part in a cell.", "known_error": "These weren't themselves checked against measurements. In 356 oxide cells both constants were a median 2% above those of a method in VASP, whose static constant erred by about 25% against measured oxides. That one was 1.6 to 1.8 times too high for five of nine films with much La or Zr, and only 0.4 to 0.6 of the four highest measured constants, those of Nb₂O₅, SrTa₂O₆, LaLuO₃ and a bismuth borate.", "electronic_dielectric_constant": 5.29, "static_dielectric_constant": 28.4, "mean_born_charges_e": {"Bi": 4.79, "Nb": 6.23, "O": -2.63, "Si": 3.84, "Ti": 5.31}}, "run_times": ["r²SCAN+rVV10 relaxation, perturbation theory with a field and Allen–Feldman sums in our DFT code (98 atoms): 607 s on 16 vCPUs (AMD EPYC)."]}